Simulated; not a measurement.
{"formula": "ZrNbN2", "space_group": "Pbcm", "property": "plasma frequency and Fermi velocity", "method": {"name": "r²SCAN", "program": "The DFT code and BoltzTraP2 26.3.1", "known_error": "In our tests on 28 metals, its plasma frequencies missed the measured ones by 13% in the median and were mostly too high, most of all in the magnets Fe and FeSn, at 1.7 and 2.6 times the measured."}, "notes": ["BoltzTraP2 interpolated the bands from 1296 irreducible k-points. The sums over the Fermi surface are at 300 K, without spin–orbit coupling. The plasma frequency is Drude's, unscreened. All electrons are taken to have one mean free path λ, which isn't calculated. Correlations that make electrons heavier are left out."], "values": {"plasma_frequency_eV": 3.77, "rms_fermi_velocity_1e5_m_per_s": 4.39, "resistivity_times_mean_free_path_1e-16_ohm_m2": 16.1, "lowest_plasma_frequency_eV": 1.88, "highest_plasma_frequency_eV": 5.31, "resistivity_times_mean_free_path_along_best_axis_1e-16_ohm_m2": 8.55, "resistivity_times_mean_free_path_along_worst_axis_1e-16_ohm_m2": 55.5}, "structure": {"cell": {"a": 6.158, "b": 5.322, "c": 5.528}, "sites": [["Zr", "4d", 0.1286, 0.0823, 0.25], ["Nb", "4d", 0.3791, 0.586, 0.25], ["N", "4c", 0.382, 0.25, 0], ["N", "4c", 0.8672, 0.25, 0]], "relaxed_in": "r²SCAN", "starting_structure": "a calculated one from the Alexandria database"}, "ground_state": {"method": "r²SCAN", "program": "dft", "energy_above_hull_meV_per_atom": 65, "magnetic_order": "none"}, "notes_on_the_results": {"notes": ["The plasma frequency is 5.31 eV along c, 3.30 along b and 1.88 along a, with a root mean square of 3.77. On their own k-mesh, these sums have 0.32 states per eV and atom at the Fermi level.", "The resistivity times λ is 8.55 × 10⁻¹⁶ Ω m² along c, 19.5 along b and 55.5 along a, with a harmonic mean of 16.1."]}, "run_times": {"this_property": ["r²SCAN single point with band energies, 7 runs (16 atoms, 250 k-points): from 12 s (bands at 84 k-points) to 51 s (bands at 320 k-points) on 16 vCPUs (Intel Xeon), summing to 3.4 min.", "BoltzTraP2, band interpolation and Boltzmann transport, 4 runs (16 atoms, 5 bands): from 3 s (200 irreducible k-points) to 10 s (1,296 irreducible k-points) on 4 vCPUs (AMD EPYC), summing to 21 s.", "Together these used 55 vCPU-minutes."]}}